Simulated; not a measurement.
{"formula": "C12H7N3OS", "space_group": "Cc", "property": "electric field gradients and quadrupole couplings", "method": {"name": "r²SCAN+rVV10", "program": "dft", "known_error": "In our tests on 74 crystals, 83 quadrupole couplings of various elements lay typically 10% from the measured ones, and within 25% four times in five, though small ones can be far off."}, "notes": ["The gradients are for atoms at rest. Vzz is the tensor's principal value of largest size. A coupling is the size of eQVzz/h, for the isotope's tabulated quadrupole moment Q (Stone, IAEA, INDC(NDS)-0833, 2021). A site's number counts its element's sites in the structure's order.", "Our tests had no ²H, and no ¹⁴N in a molecule. Where water or a CH₃, NH₃ or NH₄ group turns, a measured coupling is an average, and can be far smaller.", "The remaining notes are on the crystal's structure and ground state.", "In a crystal of molecules, the gap in r²SCAN+rVV10 was typically 35 to 45% narrower than by G₀W₀ in our tests."], "caution": "Some of these results are doubtful; see the notes after them.", "structure": {"cell": {"a": 16.902, "b": 9.311, "c": 6.882, "beta": 103.66}, "sites": [["C", "4a", 0, 0.0442, 0], ["C", "4a", 0.0066, 0.2859, 0.1302], ["C", "4a", 0.0809, 0.0523, 0.9901], ["C", "4a", 0.0875, 0.2957, 0.1207], ["C", "4a", 0.0993, 0.3134, 0.6675], ["C", "4a", 0.1231, 0.1788, 0.0498], ["C", "4a", 0.1851, 0.3024, 0.714], ["C", "4a", 0.2242, 0.3615, 0.5722], ["C", "4a", 0.2337, 0.2437, 0.8868], ["C", "4a", 0.2669, 0.1291, 0.1978], ["C", "4a", 0.3496, 0.1413, 0.1554], ["C", "4a", 0.463, 0.3396, 0.5697], ["H", "4a", 0.1113, 0.0364, 0.4358], ["H", "4a", 0.1228, 0.3919, 0.1669], ["H", "4a", 0.3731, 0.0335, 0.1419], ["H", "4a", 0.3915, 0.1983, 0.2751], ["H", "4a", 0.3998, 0.3482, 0.5767], ["H", "4a", 0.4661, 0.4464, 0.9555], ["H", "4a", 0.4785, 0.1237, 0.687], ["O", "4a", 0.252, 0.0753, 0.3449], ["N", "4a", 0.0293, 0.3281, 0.6146], ["N", "4a", 0.2071, 0.1874, 0.0424], ["N", "4a", 0.2565, 0.41, 0.4562], ["S", "4a", 0.3385, 0.2364, 0.9227]], "relaxed_in": "r²SCAN+rVV10", "starting_structure": "a measured one from the Crystallography Open Database"}, "values": {"sites": {"C1": {"Vzz_1e21_V_per_m2": 3.23, "asymmetry": 0.06}, "C2": {"Vzz_1e21_V_per_m2": 3.05, "asymmetry": 0.09}, "C3": {"Vzz_1e21_V_per_m2": 2.97, "asymmetry": 0.22}, "C4": {"Vzz_1e21_V_per_m2": 2.85, "asymmetry": 0.21}, "C5": {"Vzz_1e21_V_per_m2": -3.11, "asymmetry": 0.03}, "C6": {"Vzz_1e21_V_per_m2": -3.01, "asymmetry": 0.77}, "C7": {"Vzz_1e21_V_per_m2": -2.75, "asymmetry": 0.42}, "C8": {"Vzz_1e21_V_per_m2": -3.26, "asymmetry": 0.03}, "C9": {"Vzz_1e21_V_per_m2": -2.29, "asymmetry": 0.85}, "C10": {"Vzz_1e21_V_per_m2": 3.35, "asymmetry": 0.8}, "C11": {"Vzz_1e21_V_per_m2": 2.81, "asymmetry": 0.39}, "C12": {"Vzz_1e21_V_per_m2": 3.26, "asymmetry": 0.03}, "H1": {"Vzz_1e21_V_per_m2": 2.82, "asymmetry": 0.06, "isotope": "2H", "quadrupole_coupling_size_MHz": 0.195, "highest_NQR_line_MHz": 0.149}, "H2": {"Vzz_1e21_V_per_m2": 2.89, "asymmetry": 0.06, "isotope": "2H", "quadrupole_coupling_size_MHz": 0.2, "highest_NQR_line_MHz": 0.153}, "H3": {"Vzz_1e21_V_per_m2": 2.77, "asymmetry": 0.05, "isotope": "2H", "quadrupole_coupling_size_MHz": 0.191, "highest_NQR_line_MHz": 0.146}, "H4": {"Vzz_1e21_V_per_m2": 2.71, "asymmetry": 0.05, "isotope": "2H", "quadrupole_coupling_size_MHz": 0.187, "highest_NQR_line_MHz": 0.142}, "H5": {"Vzz_1e21_V_per_m2": 2.82, "asymmetry": 0.05, "isotope": "2H", "quadrupole_coupling_size_MHz": 0.195, "highest_NQR_line_MHz": 0.149}, "H6": {"Vzz_1e21_V_per_m2": 2.89, "asymmetry": 0.05, "isotope": "2H", "quadrupole_coupling_size_MHz": 0.2, "highest_NQR_line_MHz": 0.153}, "H7": {"Vzz_1e21_V_per_m2": 2.91, "asymmetry": 0.06, "isotope": "2H", "quadrupole_coupling_size_MHz": 0.201, "highest_NQR_line_MHz": 0.154}, "O": {"Vzz_1e21_V_per_m2": -14.7, "asymmetry": 0.04, "isotope": "17O", "quadrupole_coupling_size_MHz": 9.12, "highest_NQR_line_MHz": 2.73}, "N1": {"Vzz_1e21_V_per_m2": -7.38, "asymmetry": 0.42, "Vzz_axis": "towards a neighbouring C", "isotope": "14N", "quadrupole_coupling_size_MHz": 3.65, "highest_NQR_line_MHz": 3.12}, "N2": {"Vzz_1e21_V_per_m2": -7.31, "asymmetry": 0.18, "Vzz_axis": "at 90° to its shortest bond (to C)", "isotope": "14N", "quadrupole_coupling_size_MHz": 3.61, "highest_NQR_line_MHz": 2.87}, "N3": {"Vzz_1e21_V_per_m2": -7.65, "asymmetry": 0.53, "Vzz_axis": "towards a neighbouring C", "isotope": "14N", "quadrupole_coupling_size_MHz": 3.78, "highest_NQR_line_MHz": 3.34}, "S": {"Vzz_1e21_V_per_m2": -22.5, "asymmetry": 0.82, "isotope": "33S", "quadrupole_coupling_size_MHz": 37.7, "highest_NQR_line_MHz": 20.8}}}, "ground_state": {"method": "r²SCAN+rVV10", "program": "dft", "energy_above_hull_meV_per_atom": 303, "magnetic_order": "none"}, "notes_on_the_results": {"notes": ["By Löwdin's projections, N1's p orbital along the axis of Vzz holds 1.49 electrons, and the two across it 1.12 each on average; N2's p orbital along the axis of Vzz holds 1.52 electrons, and the two across it 1.19 each on average; N3's p orbital along the axis of Vzz holds 1.49 electrons, and the two across it 1.12 each on average. These counts move charge from anions to cations, so they compare only between sites with like neighbours, and to about 0.03 electron. In our tests such counts followed large changes of a gradient, but not always those of about 10%.", "Where the asymmetry is near 1, Vzz's sign and axis say little."]}, "run_times": {"this_property": ["r²SCAN+rVV10 single point with electric field gradients (48 atoms, 75 k-points): 19 s on 16 vCPUs (AMD EPYC).", "r²SCAN+rVV10 single point (48 atoms, 75 k-points): 31 s on 16 vCPUs (AMD EPYC).", "Together these used 13 vCPU-minutes."]}}